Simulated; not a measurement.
{"series": "the core lines of SiO₂ on relaxed Si₀.₅Ge₀.₅(001) and of stacks of the same bonding, by the channel's share of Ge", "what_changes": "the channel's share of Ge", "about": "These values are gathered from the members' own records, and the series may have further members that aren't given here. A pair of members is compared in the methods that have both. The methods disagree on it if two put it in opposite orders, each by more than any stated margin, and it's otherwise too close to tell if one is within that margin. Signs are counted likewise. A percentage is null where the mean size is within the margin. Agreement between methods doesn't show that they're right.", "quantities": [{"quantity": "the mean Ge 2p binding energy from the valence edge of the first layer, less that of gaseous GeH₄ from the vacuum, in eV, in layer 1", "methods_and_checks": [{"for": ["25% (Si₀.₇₅Ge₀.₂₅, in a stack of SiO₂ on relaxed Si₀.₇₅Ge₀.₂₅(001))"], "about": "XPS binding energies by ΔSCF in VASP 6.6.1, with plane waves to 420 eV and PAW potentials, in the screened hybrid HSE06, the meta-GGA r²SCAN and the GGA PBEsol, each self-consistent. A binding energy is the total energy with one core electron taken from one atom, less the ground state's, with the atoms held. The valence electrons relax about the hole. The hole is spherical and has no spin, and the other core electrons are frozen, so there are no multiplets, spin–orbit splittings, satellites or widths. The structures were relaxed beforehand in our DFT code's HSE06. The runs have the one k-point (¼, ¼, ¼). The electron leaves the cell, and the hole's periodic images are removed by this study's own solution of Komsa and Pasquarello's model, with the layers' calculated optical permittivities. That leaves a lone hole at its nearest interface, with the thick layer on each side going on for ever, and with any layer of under 8.5 Å between them as it is. No layer has free carriers. Each binding energy is calculated as a difference from the same line in a gas. A shift uses no measured value. The valence edge of Si₀.₇₅Ge₀.₂₅ is its bulk's, at the layer's middle in the clean stack, in each functional's own bands, and a crystal's includes spin–orbit coupling. Its distance from this cell's last filled level is our DFT code's, with r²SCAN's for PBEsol. A measurement from the Fermi level is higher by that level's height over the edge. Against measurements, this study's HSE06 values (r²SCAN's at metals) were off on average by 0.32 eV (28.4%) in 55 shifts of atoms at interfaces or defects (with the right sign in 50 of the 51 of 0.3 eV or more), 0.33 eV (12.1%) in 16 shifts between layers (with the right sign in 16 of the 16 of 0.3 eV or more) and 0.42 eV (42% of a typical shift of 1 eV) in 38 lines counted from another element's or from a metal's Fermi level. Our marks are 25% with nine right signs in ten for each of the first two groups, and 0.5 eV for the third. By those, the first misses. Without GeO₂'s values, whose miss led us to change Ge's PAW file, the first group was 0.29 eV (26.6%) off, and the first misses. 49 more measured values have no calculated one. A measured peak's assignment to a bonding is itself often inferred, and some were measured on another shell, as Ga's and Ge's 3d. Of the shifts in the first two groups, Ge's 5 were 0.70 eV (39%) off, too small. As a test of the frozen core, HSE06's shifts between gas molecules were set against all-electron ΔSCF in PySCF: Ge 2p was, on average over 4 shifts, 0.04 eV (1%) too large. Each value is a layer's mean, in one small model, and atoms of one bonding differ by a few tenths of an eV in a glass. The core is frozen but for the hole."}, {"for": ["50% (Si₀.₅Ge₀.₅, in a stack of SiO₂ on relaxed Si₀.₅Ge₀.₅(001))"], "about": "XPS binding energies by ΔSCF in VASP 6.6.1, with plane waves to 420 eV and PAW potentials, in the screened hybrid HSE06, the meta-GGA r²SCAN and the GGA PBEsol, each self-consistent. A binding energy is the total energy with one core electron taken from one atom, less the ground state's, with the atoms held. The valence electrons relax about the hole. The hole is spherical and has no spin, and the other core electrons are frozen, so there are no multiplets, spin–orbit splittings, satellites or widths. The structures were relaxed beforehand in our DFT code's HSE06. The runs have the one k-point (¼, ¼, ¼). The electron leaves the cell, and the hole's periodic images are removed by this study's own solution of Komsa and Pasquarello's model, with the layers' calculated optical permittivities. That leaves a lone hole at its nearest interface, with the thick layer on each side going on for ever, and with any layer of under 8.5 Å between them as it is. No layer has free carriers. Each binding energy is calculated as a difference from the same line in a gas. A shift uses no measured value. The valence edge of Si₀.₅Ge₀.₅ is its bulk's, at the layer's middle in the clean stack, in each functional's own bands, and a crystal's includes spin–orbit coupling. Its distance from this cell's last filled level is our DFT code's, with r²SCAN's for PBEsol. A measurement from the Fermi level is higher by that level's height over the edge. Against measurements, this study's HSE06 values (r²SCAN's at metals) were off on average by 0.32 eV (28.4%) in 55 shifts of atoms at interfaces or defects (with the right sign in 50 of the 51 of 0.3 eV or more), 0.33 eV (12.1%) in 16 shifts between layers (with the right sign in 16 of the 16 of 0.3 eV or more) and 0.42 eV (42% of a typical shift of 1 eV) in 38 lines counted from another element's or from a metal's Fermi level. Our marks are 25% with nine right signs in ten for each of the first two groups, and 0.5 eV for the third. By those, the first misses. Without GeO₂'s values, whose miss led us to change Ge's PAW file, the first group was 0.29 eV (26.6%) off, and the first misses. 49 more measured values have no calculated one. A measured peak's assignment to a bonding is itself often inferred, and some were measured on another shell, as Ga's and Ge's 3d. Of the shifts in the first two groups, Ge's 5 were 0.70 eV (39%) off, too small. As a test of the frozen core, HSE06's shifts between gas molecules were set against all-electron ΔSCF in PySCF: Ge 2p was, on average over 4 shifts, 0.04 eV (1%) too large. Each value is a layer's mean, in one small model, and atoms of one bonding differ by a few tenths of an eV in a glass. The core is frozen but for the hole."}, {"for": ["75% (Si₀.₂₅Ge₀.₇₅, in a stack of SiO₂ on relaxed Si₀.₂₅Ge₀.₇₅(001))"], "about": "XPS binding energies by ΔSCF in VASP 6.6.1, with plane waves to 420 eV and PAW potentials, in the screened hybrid HSE06, the meta-GGA r²SCAN and the GGA PBEsol, each self-consistent. A binding energy is the total energy with one core electron taken from one atom, less the ground state's, with the atoms held. The valence electrons relax about the hole. The hole is spherical and has no spin, and the other core electrons are frozen, so there are no multiplets, spin–orbit splittings, satellites or widths. The structures were relaxed beforehand in our DFT code's HSE06. The runs have the one k-point (¼, ¼, ¼). The electron leaves the cell, and the hole's periodic images are removed by this study's own solution of Komsa and Pasquarello's model, with the layers' calculated optical permittivities. That leaves a lone hole at its nearest interface, with the thick layer on each side going on for ever, and with any layer of under 8.5 Å between them as it is. No layer has free carriers. Each binding energy is calculated as a difference from the same line in a gas. A shift uses no measured value. The valence edge of Si₀.₂₅Ge₀.₇₅ is its bulk's, at the layer's middle in the clean stack, in each functional's own bands, and a crystal's includes spin–orbit coupling. Its distance from this cell's last filled level is our DFT code's, with r²SCAN's for PBEsol. A measurement from the Fermi level is higher by that level's height over the edge. Against measurements, this study's HSE06 values (r²SCAN's at metals) were off on average by 0.32 eV (28.4%) in 55 shifts of atoms at interfaces or defects (with the right sign in 50 of the 51 of 0.3 eV or more), 0.33 eV (12.1%) in 16 shifts between layers (with the right sign in 16 of the 16 of 0.3 eV or more) and 0.42 eV (42% of a typical shift of 1 eV) in 38 lines counted from another element's or from a metal's Fermi level. Our marks are 25% with nine right signs in ten for each of the first two groups, and 0.5 eV for the third. By those, the first misses. Without GeO₂'s values, whose miss led us to change Ge's PAW file, the first group was 0.29 eV (26.6%) off, and the first misses. 49 more measured values have no calculated one. A measured peak's assignment to a bonding is itself often inferred, and some were measured on another shell, as Ga's and Ge's 3d. Of the shifts in the first two groups, Ge's 5 were 0.70 eV (39%) off, too small. As a test of the frozen core, HSE06's shifts between gas molecules were set against all-electron ΔSCF in PySCF: Ge 2p was, on average over 4 shifts, 0.04 eV (1%) too large. Each value is a layer's mean, in one small model, and atoms of one bonding differ by a few tenths of an eV in a glass. The core is frozen but for the hole."}], "members": [{"member": "25% (Si₀.₇₅Ge₀.₂₅, in a stack of SiO₂ on relaxed Si₀.₇₅Ge₀.₂₅(001))", "note": "The alloy's order has two planes of pure Si and two of half Ge in turn, which a trend with depth will follow.", "HSE06": -7.95, "r²SCAN": -7.83, "PBEsol": -7.59}, {"member": "50% (Si₀.₅Ge₀.₅, in a stack of SiO₂ on relaxed Si₀.₅Ge₀.₅(001))", "note": "In our DFT code's HSE06 its barrier for electrons from Si₀.₅Ge₀.₅ into amorphous SiO₂, as a mean over its interfaces, is 0.82 eV (27%) under one laboratory's measurement.", "HSE06": -7.76, "r²SCAN": -7.66, "PBEsol": -7.42}, {"member": "75% (Si₀.₂₅Ge₀.₇₅, in a stack of SiO₂ on relaxed Si₀.₂₅Ge₀.₇₅(001))", "note": "The alloy's order has two planes of pure Ge and two of half Ge in turn, which a trend with depth will follow. In our DFT code's HSE06 its barrier for electrons from Si₀.₂₅Ge₀.₇₅ into amorphous SiO₂, as a mean over its interfaces, is 0.81 eV (26%) under one laboratory's measurement.", "HSE06": -7.66, "r²SCAN": -7.57, "PBEsol": -7.34}], "agreement": {"margin": 0.1, "all methods": {"on_each_member's_sign": {"agree": 3, "disagree": 0}, "on_each_pair's_order": {"agree": 2, "disagree": 0, "too_close_to_tell": 1}}, "r²SCAN against HSE06": {"on_each_member's_sign": {"agree": 3, "disagree": 0}, "on_each_pair's_order": {"agree": 2, "disagree": 0, "too_close_to_tell": 1}, "mean_difference": 0.103, "mean_absolute_difference_as_percent_of_the_mean_size": 1.3, "mean_absolute_difference_in_changes_between_members_as_percent_of_their_mean_size": 10.3}, "PBEsol against HSE06": {"on_each_member's_sign": {"agree": 3, "disagree": 0}, "on_each_pair's_order": {"agree": 2, "disagree": 0, "too_close_to_tell": 1}, "mean_difference": 0.34, "mean_absolute_difference_as_percent_of_the_mean_size": 4.4, "mean_absolute_difference_in_changes_between_members_as_percent_of_their_mean_size": 13.8}}}, {"quantity": "the mean Si 2p binding energy from the valence edge of the first layer, in eV, in layer 1", "methods_and_checks": [{"for": ["25% (Si₀.₇₅Ge₀.₂₅, in a stack of SiO₂ on relaxed Si₀.₇₅Ge₀.₂₅(001))"], "about": "XPS binding energies by ΔSCF in VASP 6.6.1, with plane waves to 420 eV and PAW potentials, in the screened hybrid HSE06, the meta-GGA r²SCAN and the GGA PBEsol, each self-consistent. A binding energy is the total energy with one core electron taken from one atom, less the ground state's, with the atoms held. The valence electrons relax about the hole. The hole is spherical and has no spin, and the other core electrons are frozen, so there are no multiplets, spin–orbit splittings, satellites or widths. The structures were relaxed beforehand in our DFT code's HSE06. The runs have the one k-point (¼, ¼, ¼). The electron leaves the cell, and the hole's periodic images are removed by this study's own solution of Komsa and Pasquarello's model, with the layers' calculated optical permittivities. That leaves a lone hole at its nearest interface, with the thick layer on each side going on for ever, and with any layer of under 8.5 Å between them as it is. No layer has free carriers. Each binding energy is calculated as a difference from the same line in a gas, and put on an absolute scale by the measured Si 2p at 107.3 eV in SiH₄ (as given in Ozaki, arXiv:1607.05544, 2016). A shift uses no measured value. The valence edge of Si₀.₇₅Ge₀.₂₅ is its bulk's, at the layer's middle in the clean stack, in each functional's own bands, and a crystal's includes spin–orbit coupling. Its distance from this cell's last filled level is our DFT code's, with r²SCAN's for PBEsol. A measurement from the Fermi level is higher by that level's height over the edge. Against measurements, this study's HSE06 values (r²SCAN's at metals) were off on average by 0.32 eV (28.4%) in 55 shifts of atoms at interfaces or defects (with the right sign in 50 of the 51 of 0.3 eV or more), 0.33 eV (12.1%) in 16 shifts between layers (with the right sign in 16 of the 16 of 0.3 eV or more) and 0.42 eV (42% of a typical shift of 1 eV) in 38 lines counted from another element's or from a metal's Fermi level. Our marks are 25% with nine right signs in ten for each of the first two groups, and 0.5 eV for the third. By those, the first misses. Without GeO₂'s values, whose miss led us to change Ge's PAW file, the first group was 0.29 eV (26.6%) off, and the first misses. 49 more measured values have no calculated one. A measured peak's assignment to a bonding is itself often inferred, and some were measured on another shell, as Ga's and Ge's 3d. Of the shifts in the first two groups, Si's 36 were 0.20 eV (10.8%) off. As a test of the frozen core, HSE06's shifts between gas molecules were set against all-electron ΔSCF in PySCF: Si 2p was, on average over 5 shifts, 0.26 eV (12%) too large. Each value is a layer's mean, in one small model, and atoms of one bonding differ by a few tenths of an eV in a glass. The core is frozen but for the hole."}, {"for": ["50% (Si₀.₅Ge₀.₅, in a stack of SiO₂ on relaxed Si₀.₅Ge₀.₅(001))"], "about": "XPS binding energies by ΔSCF in VASP 6.6.1, with plane waves to 420 eV and PAW potentials, in the screened hybrid HSE06, the meta-GGA r²SCAN and the GGA PBEsol, each self-consistent. A binding energy is the total energy with one core electron taken from one atom, less the ground state's, with the atoms held. The valence electrons relax about the hole. The hole is spherical and has no spin, and the other core electrons are frozen, so there are no multiplets, spin–orbit splittings, satellites or widths. The structures were relaxed beforehand in our DFT code's HSE06. The runs have the one k-point (¼, ¼, ¼). The electron leaves the cell, and the hole's periodic images are removed by this study's own solution of Komsa and Pasquarello's model, with the layers' calculated optical permittivities. That leaves a lone hole at its nearest interface, with the thick layer on each side going on for ever, and with any layer of under 8.5 Å between them as it is. No layer has free carriers. Each binding energy is calculated as a difference from the same line in a gas, and put on an absolute scale by the measured Si 2p at 107.3 eV in SiH₄ (as given in Ozaki, arXiv:1607.05544, 2016). A shift uses no measured value. The valence edge of Si₀.₅Ge₀.₅ is its bulk's, at the layer's middle in the clean stack, in each functional's own bands, and a crystal's includes spin–orbit coupling. Its distance from this cell's last filled level is our DFT code's, with r²SCAN's for PBEsol. A measurement from the Fermi level is higher by that level's height over the edge. Against measurements, this study's HSE06 values (r²SCAN's at metals) were off on average by 0.32 eV (28.4%) in 55 shifts of atoms at interfaces or defects (with the right sign in 50 of the 51 of 0.3 eV or more), 0.33 eV (12.1%) in 16 shifts between layers (with the right sign in 16 of the 16 of 0.3 eV or more) and 0.42 eV (42% of a typical shift of 1 eV) in 38 lines counted from another element's or from a metal's Fermi level. Our marks are 25% with nine right signs in ten for each of the first two groups, and 0.5 eV for the third. By those, the first misses. Without GeO₂'s values, whose miss led us to change Ge's PAW file, the first group was 0.29 eV (26.6%) off, and the first misses. 49 more measured values have no calculated one. A measured peak's assignment to a bonding is itself often inferred, and some were measured on another shell, as Ga's and Ge's 3d. Of the shifts in the first two groups, Si's 36 were 0.20 eV (10.8%) off. As a test of the frozen core, HSE06's shifts between gas molecules were set against all-electron ΔSCF in PySCF: Si 2p was, on average over 5 shifts, 0.26 eV (12%) too large. Each value is a layer's mean, in one small model, and atoms of one bonding differ by a few tenths of an eV in a glass. The core is frozen but for the hole."}, {"for": ["75% (Si₀.₂₅Ge₀.₇₅, in a stack of SiO₂ on relaxed Si₀.₂₅Ge₀.₇₅(001))"], "about": "XPS binding energies by ΔSCF in VASP 6.6.1, with plane waves to 420 eV and PAW potentials, in the screened hybrid HSE06, the meta-GGA r²SCAN and the GGA PBEsol, each self-consistent. A binding energy is the total energy with one core electron taken from one atom, less the ground state's, with the atoms held. The valence electrons relax about the hole. The hole is spherical and has no spin, and the other core electrons are frozen, so there are no multiplets, spin–orbit splittings, satellites or widths. The structures were relaxed beforehand in our DFT code's HSE06. The runs have the one k-point (¼, ¼, ¼). The electron leaves the cell, and the hole's periodic images are removed by this study's own solution of Komsa and Pasquarello's model, with the layers' calculated optical permittivities. That leaves a lone hole at its nearest interface, with the thick layer on each side going on for ever, and with any layer of under 8.5 Å between them as it is. No layer has free carriers. Each binding energy is calculated as a difference from the same line in a gas, and put on an absolute scale by the measured Si 2p at 107.3 eV in SiH₄ (as given in Ozaki, arXiv:1607.05544, 2016). A shift uses no measured value. The valence edge of Si₀.₂₅Ge₀.₇₅ is its bulk's, at the layer's middle in the clean stack, in each functional's own bands, and a crystal's includes spin–orbit coupling. Its distance from this cell's last filled level is our DFT code's, with r²SCAN's for PBEsol. A measurement from the Fermi level is higher by that level's height over the edge. Against measurements, this study's HSE06 values (r²SCAN's at metals) were off on average by 0.32 eV (28.4%) in 55 shifts of atoms at interfaces or defects (with the right sign in 50 of the 51 of 0.3 eV or more), 0.33 eV (12.1%) in 16 shifts between layers (with the right sign in 16 of the 16 of 0.3 eV or more) and 0.42 eV (42% of a typical shift of 1 eV) in 38 lines counted from another element's or from a metal's Fermi level. Our marks are 25% with nine right signs in ten for each of the first two groups, and 0.5 eV for the third. By those, the first misses. Without GeO₂'s values, whose miss led us to change Ge's PAW file, the first group was 0.29 eV (26.6%) off, and the first misses. 49 more measured values have no calculated one. A measured peak's assignment to a bonding is itself often inferred, and some were measured on another shell, as Ga's and Ge's 3d. Of the shifts in the first two groups, Si's 36 were 0.20 eV (10.8%) off. As a test of the frozen core, HSE06's shifts between gas molecules were set against all-electron ΔSCF in PySCF: Si 2p was, on average over 5 shifts, 0.26 eV (12%) too large. Each value is a layer's mean, in one small model, and atoms of one bonding differ by a few tenths of an eV in a glass. The core is frozen but for the hole."}], "members": [{"member": "25% (Si₀.₇₅Ge₀.₂₅, in a stack of SiO₂ on relaxed Si₀.₇₅Ge₀.₂₅(001))", "note": "The alloy's order has two planes of pure Si and two of half Ge in turn, which a trend with depth will follow.", "HSE06": 99.39, "r²SCAN": 99.51, "PBEsol": 99.82}, {"member": "50% (Si₀.₅Ge₀.₅, in a stack of SiO₂ on relaxed Si₀.₅Ge₀.₅(001))", "note": "In our DFT code's HSE06 its barrier for electrons from Si₀.₅Ge₀.₅ into amorphous SiO₂, as a mean over its interfaces, is 0.82 eV (27%) under one laboratory's measurement.", "HSE06": 99.61, "r²SCAN": 99.72, "PBEsol": 100.01}, {"member": "75% (Si₀.₂₅Ge₀.₇₅, in a stack of SiO₂ on relaxed Si₀.₂₅Ge₀.₇₅(001))", "note": "The alloy's order has two planes of pure Ge and two of half Ge in turn, which a trend with depth will follow. In our DFT code's HSE06 its barrier for electrons from Si₀.₂₅Ge₀.₇₅ into amorphous SiO₂, as a mean over its interfaces, is 0.81 eV (26%) under one laboratory's measurement.", "HSE06": 99.74, "r²SCAN": 99.84, "PBEsol": 100.13}], "agreement": {"margin": 0.1, "all methods": {"on_each_member's_sign": {"agree": 3, "disagree": 0}, "on_each_pair's_order": {"agree": 3, "disagree": 0}}, "r²SCAN against HSE06": {"on_each_member's_sign": {"agree": 3, "disagree": 0}, "on_each_pair's_order": {"agree": 3, "disagree": 0}, "mean_difference": 0.11, "mean_absolute_difference_as_percent_of_the_mean_size": 0.1, "mean_absolute_difference_in_changes_between_members_as_percent_of_their_mean_size": 5.7}, "PBEsol against HSE06": {"on_each_member's_sign": {"agree": 3, "disagree": 0}, "on_each_pair's_order": {"agree": 3, "disagree": 0}, "mean_difference": 0.407, "mean_absolute_difference_as_percent_of_the_mean_size": 0.4, "mean_absolute_difference_in_changes_between_members_as_percent_of_their_mean_size": 11.4}}}, {"quantity": "the mean O 1s binding energy from the valence edge of the first layer, in eV, in layer 2", "methods_and_checks": [{"for": ["25% (amorphous SiO₂, in a stack of SiO₂ on relaxed Si₀.₇₅Ge₀.₂₅(001))"], "about": "XPS binding energies by ΔSCF in VASP 6.6.1, with plane waves to 420 eV and PAW potentials, in the screened hybrid HSE06, the meta-GGA r²SCAN and the GGA PBEsol, each self-consistent. A binding energy is the total energy with one core electron taken from one atom, less the ground state's, with the atoms held. The valence electrons relax about the hole. The hole is spherical and has no spin, and the other core electrons are frozen, so there are no multiplets, spin–orbit splittings, satellites or widths. The structures were relaxed beforehand in our DFT code's HSE06. The runs have the one k-point (¼, ¼, ¼). The electron leaves the cell, and the hole's periodic images are removed by this study's own solution of Komsa and Pasquarello's model, with the layers' calculated optical permittivities. That leaves a lone hole at its nearest interface, with the thick layer on each side going on for ever, and with any layer of under 8.5 Å between them as it is. No layer has free carriers. Each binding energy is calculated as a difference from the same line in a gas, and put on an absolute scale by the measured O 1s at 539.9 eV in H₂O (as given in Huang, J. Chem. Theory Comput., 20, 7990, 2024). A shift uses no measured value. The valence edge of Si₀.₇₅Ge₀.₂₅ is its bulk's, at the layer's middle in the clean stack, in each functional's own bands, and a crystal's includes spin–orbit coupling. Its distance from this cell's last filled level is our DFT code's, with r²SCAN's for PBEsol. A measurement from the Fermi level is higher by that level's height over the edge. Against measurements, this study's HSE06 values (r²SCAN's at metals) were off on average by 0.32 eV (28.4%) in 55 shifts of atoms at interfaces or defects (with the right sign in 50 of the 51 of 0.3 eV or more), 0.33 eV (12.1%) in 16 shifts between layers (with the right sign in 16 of the 16 of 0.3 eV or more) and 0.42 eV (42% of a typical shift of 1 eV) in 38 lines counted from another element's or from a metal's Fermi level. Our marks are 25% with nine right signs in ten for each of the first two groups, and 0.5 eV for the third. By those, the first misses. Without GeO₂'s values, whose miss led us to change Ge's PAW file, the first group was 0.29 eV (26.6%) off, and the first misses. 49 more measured values have no calculated one. A measured peak's assignment to a bonding is itself often inferred, and some were measured on another shell, as Ga's and Ge's 3d. Of the shifts in the first two groups, O's 12 were 0.50 eV (32.1%) off. As a test of the frozen core, HSE06's shifts between gas molecules were set against all-electron ΔSCF in PySCF: O 1s was, on average over 15 shifts, 0.02 eV (1%) off. Each value is a layer's mean, in one small model, and atoms of one bonding differ by a few tenths of an eV in a glass. The core is frozen but for the hole."}, {"for": ["50% (amorphous SiO₂, in a stack of SiO₂ on relaxed Si₀.₅Ge₀.₅(001))"], "about": "XPS binding energies by ΔSCF in VASP 6.6.1, with plane waves to 420 eV and PAW potentials, in the screened hybrid HSE06, the meta-GGA r²SCAN and the GGA PBEsol, each self-consistent. A binding energy is the total energy with one core electron taken from one atom, less the ground state's, with the atoms held. The valence electrons relax about the hole. The hole is spherical and has no spin, and the other core electrons are frozen, so there are no multiplets, spin–orbit splittings, satellites or widths. The structures were relaxed beforehand in our DFT code's HSE06. The runs have the one k-point (¼, ¼, ¼). The electron leaves the cell, and the hole's periodic images are removed by this study's own solution of Komsa and Pasquarello's model, with the layers' calculated optical permittivities. That leaves a lone hole at its nearest interface, with the thick layer on each side going on for ever, and with any layer of under 8.5 Å between them as it is. No layer has free carriers. Each binding energy is calculated as a difference from the same line in a gas, and put on an absolute scale by the measured O 1s at 539.9 eV in H₂O (as given in Huang, J. Chem. Theory Comput., 20, 7990, 2024). A shift uses no measured value. The valence edge of Si₀.₅Ge₀.₅ is its bulk's, at the layer's middle in the clean stack, in each functional's own bands, and a crystal's includes spin–orbit coupling. Its distance from this cell's last filled level is our DFT code's, with r²SCAN's for PBEsol. A measurement from the Fermi level is higher by that level's height over the edge. Against measurements, this study's HSE06 values (r²SCAN's at metals) were off on average by 0.32 eV (28.4%) in 55 shifts of atoms at interfaces or defects (with the right sign in 50 of the 51 of 0.3 eV or more), 0.33 eV (12.1%) in 16 shifts between layers (with the right sign in 16 of the 16 of 0.3 eV or more) and 0.42 eV (42% of a typical shift of 1 eV) in 38 lines counted from another element's or from a metal's Fermi level. Our marks are 25% with nine right signs in ten for each of the first two groups, and 0.5 eV for the third. By those, the first misses. Without GeO₂'s values, whose miss led us to change Ge's PAW file, the first group was 0.29 eV (26.6%) off, and the first misses. 49 more measured values have no calculated one. A measured peak's assignment to a bonding is itself often inferred, and some were measured on another shell, as Ga's and Ge's 3d. Of the shifts in the first two groups, O's 12 were 0.50 eV (32.1%) off. As a test of the frozen core, HSE06's shifts between gas molecules were set against all-electron ΔSCF in PySCF: O 1s was, on average over 15 shifts, 0.02 eV (1%) off. Each value is a layer's mean, in one small model, and atoms of one bonding differ by a few tenths of an eV in a glass. The core is frozen but for the hole."}, {"for": ["75% (amorphous SiO₂, in a stack of SiO₂ on relaxed Si₀.₂₅Ge₀.₇₅(001))"], "about": "XPS binding energies by ΔSCF in VASP 6.6.1, with plane waves to 420 eV and PAW potentials, in the screened hybrid HSE06, the meta-GGA r²SCAN and the GGA PBEsol, each self-consistent. A binding energy is the total energy with one core electron taken from one atom, less the ground state's, with the atoms held. The valence electrons relax about the hole. The hole is spherical and has no spin, and the other core electrons are frozen, so there are no multiplets, spin–orbit splittings, satellites or widths. The structures were relaxed beforehand in our DFT code's HSE06. The runs have the one k-point (¼, ¼, ¼). The electron leaves the cell, and the hole's periodic images are removed by this study's own solution of Komsa and Pasquarello's model, with the layers' calculated optical permittivities. That leaves a lone hole at its nearest interface, with the thick layer on each side going on for ever, and with any layer of under 8.5 Å between them as it is. No layer has free carriers. Each binding energy is calculated as a difference from the same line in a gas, and put on an absolute scale by the measured O 1s at 539.9 eV in H₂O (as given in Huang, J. Chem. Theory Comput., 20, 7990, 2024). A shift uses no measured value. The valence edge of Si₀.₂₅Ge₀.₇₅ is its bulk's, at the layer's middle in the clean stack, in each functional's own bands, and a crystal's includes spin–orbit coupling. Its distance from this cell's last filled level is our DFT code's, with r²SCAN's for PBEsol. A measurement from the Fermi level is higher by that level's height over the edge. Against measurements, this study's HSE06 values (r²SCAN's at metals) were off on average by 0.32 eV (28.4%) in 55 shifts of atoms at interfaces or defects (with the right sign in 50 of the 51 of 0.3 eV or more), 0.33 eV (12.1%) in 16 shifts between layers (with the right sign in 16 of the 16 of 0.3 eV or more) and 0.42 eV (42% of a typical shift of 1 eV) in 38 lines counted from another element's or from a metal's Fermi level. Our marks are 25% with nine right signs in ten for each of the first two groups, and 0.5 eV for the third. By those, the first misses. Without GeO₂'s values, whose miss led us to change Ge's PAW file, the first group was 0.29 eV (26.6%) off, and the first misses. 49 more measured values have no calculated one. A measured peak's assignment to a bonding is itself often inferred, and some were measured on another shell, as Ga's and Ge's 3d. Of the shifts in the first two groups, O's 12 were 0.50 eV (32.1%) off. As a test of the frozen core, HSE06's shifts between gas molecules were set against all-electron ΔSCF in PySCF: O 1s was, on average over 15 shifts, 0.02 eV (1%) off. Each value is a layer's mean, in one small model, and atoms of one bonding differ by a few tenths of an eV in a glass. The core is frozen but for the hole."}], "members": [{"member": "25% (amorphous SiO₂, in a stack of SiO₂ on relaxed Si₀.₇₅Ge₀.₂₅(001))", "note": "The alloy's order has two planes of pure Si and two of half Ge in turn, which a trend with depth will follow.", "HSE06": 532.67, "r²SCAN": 532.96, "PBEsol": 533.11}, {"member": "50% (amorphous SiO₂, in a stack of SiO₂ on relaxed Si₀.₅Ge₀.₅(001))", "note": "In our DFT code's HSE06 its barrier for electrons from Si₀.₅Ge₀.₅ into amorphous SiO₂, as a mean over its interfaces, is 0.82 eV (27%) under one laboratory's measurement.", "HSE06": 532.8, "r²SCAN": 533.07, "PBEsol": 533.22}, {"member": "75% (amorphous SiO₂, in a stack of SiO₂ on relaxed Si₀.₂₅Ge₀.₇₅(001))", "note": "The alloy's order has two planes of pure Ge and two of half Ge in turn, which a trend with depth will follow. In our DFT code's HSE06 its barrier for electrons from Si₀.₂₅Ge₀.₇₅ into amorphous SiO₂, as a mean over its interfaces, is 0.81 eV (26%) under one laboratory's measurement.", "HSE06": 532.89, "r²SCAN": 533.16, "PBEsol": 533.29}], "agreement": {"margin": 0.1, "all methods": {"on_each_member's_sign": {"agree": 3, "disagree": 0}, "on_each_pair's_order": {"agree": 2, "disagree": 0, "too_close_to_tell": 1}}, "r²SCAN against HSE06": {"on_each_member's_sign": {"agree": 3, "disagree": 0}, "on_each_pair's_order": {"agree": 2, "disagree": 0, "too_close_to_tell": 1}, "mean_difference": 0.277, "mean_absolute_difference_as_percent_of_the_mean_size": 0.1, "mean_absolute_difference_in_changes_between_members_as_percent_of_their_mean_size": 9.1}, "PBEsol against HSE06": {"on_each_member's_sign": {"agree": 3, "disagree": 0}, "on_each_pair's_order": {"agree": 2, "disagree": 0, "too_close_to_tell": 1}, "mean_difference": 0.42, "mean_absolute_difference_as_percent_of_the_mean_size": 0.1, "mean_absolute_difference_in_changes_between_members_as_percent_of_their_mean_size": 18.2}}}, {"quantity": "the mean Si 2p binding energy from the valence edge of the first layer, in eV, in layer 2", "methods_and_checks": [{"for": ["25% (amorphous SiO₂, in a stack of SiO₂ on relaxed Si₀.₇₅Ge₀.₂₅(001))"], "about": "XPS binding energies by ΔSCF in VASP 6.6.1, with plane waves to 420 eV and PAW potentials, in the screened hybrid HSE06, the meta-GGA r²SCAN and the GGA PBEsol, each self-consistent. A binding energy is the total energy with one core electron taken from one atom, less the ground state's, with the atoms held. The valence electrons relax about the hole. The hole is spherical and has no spin, and the other core electrons are frozen, so there are no multiplets, spin–orbit splittings, satellites or widths. The structures were relaxed beforehand in our DFT code's HSE06. The runs have the one k-point (¼, ¼, ¼). The electron leaves the cell, and the hole's periodic images are removed by this study's own solution of Komsa and Pasquarello's model, with the layers' calculated optical permittivities. That leaves a lone hole at its nearest interface, with the thick layer on each side going on for ever, and with any layer of under 8.5 Å between them as it is. No layer has free carriers. Each binding energy is calculated as a difference from the same line in a gas, and put on an absolute scale by the measured Si 2p at 107.3 eV in SiH₄ (as given in Ozaki, arXiv:1607.05544, 2016). A shift uses no measured value. The valence edge of Si₀.₇₅Ge₀.₂₅ is its bulk's, at the layer's middle in the clean stack, in each functional's own bands, and a crystal's includes spin–orbit coupling. Its distance from this cell's last filled level is our DFT code's, with r²SCAN's for PBEsol. A measurement from the Fermi level is higher by that level's height over the edge. Against measurements, this study's HSE06 values (r²SCAN's at metals) were off on average by 0.32 eV (28.4%) in 55 shifts of atoms at interfaces or defects (with the right sign in 50 of the 51 of 0.3 eV or more), 0.33 eV (12.1%) in 16 shifts between layers (with the right sign in 16 of the 16 of 0.3 eV or more) and 0.42 eV (42% of a typical shift of 1 eV) in 38 lines counted from another element's or from a metal's Fermi level. Our marks are 25% with nine right signs in ten for each of the first two groups, and 0.5 eV for the third. By those, the first misses. Without GeO₂'s values, whose miss led us to change Ge's PAW file, the first group was 0.29 eV (26.6%) off, and the first misses. 49 more measured values have no calculated one. A measured peak's assignment to a bonding is itself often inferred, and some were measured on another shell, as Ga's and Ge's 3d. Of the shifts in the first two groups, Si's 36 were 0.20 eV (10.8%) off. As a test of the frozen core, HSE06's shifts between gas molecules were set against all-electron ΔSCF in PySCF: Si 2p was, on average over 5 shifts, 0.26 eV (12%) too large. Each value is a layer's mean, in one small model, and atoms of one bonding differ by a few tenths of an eV in a glass. The core is frozen but for the hole."}, {"for": ["50% (amorphous SiO₂, in a stack of SiO₂ on relaxed Si₀.₅Ge₀.₅(001))"], "about": "XPS binding energies by ΔSCF in VASP 6.6.1, with plane waves to 420 eV and PAW potentials, in the screened hybrid HSE06, the meta-GGA r²SCAN and the GGA PBEsol, each self-consistent. A binding energy is the total energy with one core electron taken from one atom, less the ground state's, with the atoms held. The valence electrons relax about the hole. The hole is spherical and has no spin, and the other core electrons are frozen, so there are no multiplets, spin–orbit splittings, satellites or widths. The structures were relaxed beforehand in our DFT code's HSE06. The runs have the one k-point (¼, ¼, ¼). The electron leaves the cell, and the hole's periodic images are removed by this study's own solution of Komsa and Pasquarello's model, with the layers' calculated optical permittivities. That leaves a lone hole at its nearest interface, with the thick layer on each side going on for ever, and with any layer of under 8.5 Å between them as it is. No layer has free carriers. Each binding energy is calculated as a difference from the same line in a gas, and put on an absolute scale by the measured Si 2p at 107.3 eV in SiH₄ (as given in Ozaki, arXiv:1607.05544, 2016). A shift uses no measured value. The valence edge of Si₀.₅Ge₀.₅ is its bulk's, at the layer's middle in the clean stack, in each functional's own bands, and a crystal's includes spin–orbit coupling. Its distance from this cell's last filled level is our DFT code's, with r²SCAN's for PBEsol. A measurement from the Fermi level is higher by that level's height over the edge. Against measurements, this study's HSE06 values (r²SCAN's at metals) were off on average by 0.32 eV (28.4%) in 55 shifts of atoms at interfaces or defects (with the right sign in 50 of the 51 of 0.3 eV or more), 0.33 eV (12.1%) in 16 shifts between layers (with the right sign in 16 of the 16 of 0.3 eV or more) and 0.42 eV (42% of a typical shift of 1 eV) in 38 lines counted from another element's or from a metal's Fermi level. Our marks are 25% with nine right signs in ten for each of the first two groups, and 0.5 eV for the third. By those, the first misses. Without GeO₂'s values, whose miss led us to change Ge's PAW file, the first group was 0.29 eV (26.6%) off, and the first misses. 49 more measured values have no calculated one. A measured peak's assignment to a bonding is itself often inferred, and some were measured on another shell, as Ga's and Ge's 3d. Of the shifts in the first two groups, Si's 36 were 0.20 eV (10.8%) off. As a test of the frozen core, HSE06's shifts between gas molecules were set against all-electron ΔSCF in PySCF: Si 2p was, on average over 5 shifts, 0.26 eV (12%) too large. Each value is a layer's mean, in one small model, and atoms of one bonding differ by a few tenths of an eV in a glass. The core is frozen but for the hole."}, {"for": ["75% (amorphous SiO₂, in a stack of SiO₂ on relaxed Si₀.₂₅Ge₀.₇₅(001))"], "about": "XPS binding energies by ΔSCF in VASP 6.6.1, with plane waves to 420 eV and PAW potentials, in the screened hybrid HSE06, the meta-GGA r²SCAN and the GGA PBEsol, each self-consistent. A binding energy is the total energy with one core electron taken from one atom, less the ground state's, with the atoms held. The valence electrons relax about the hole. The hole is spherical and has no spin, and the other core electrons are frozen, so there are no multiplets, spin–orbit splittings, satellites or widths. The structures were relaxed beforehand in our DFT code's HSE06. The runs have the one k-point (¼, ¼, ¼). The electron leaves the cell, and the hole's periodic images are removed by this study's own solution of Komsa and Pasquarello's model, with the layers' calculated optical permittivities. That leaves a lone hole at its nearest interface, with the thick layer on each side going on for ever, and with any layer of under 8.5 Å between them as it is. No layer has free carriers. Each binding energy is calculated as a difference from the same line in a gas, and put on an absolute scale by the measured Si 2p at 107.3 eV in SiH₄ (as given in Ozaki, arXiv:1607.05544, 2016). A shift uses no measured value. The valence edge of Si₀.₂₅Ge₀.₇₅ is its bulk's, at the layer's middle in the clean stack, in each functional's own bands, and a crystal's includes spin–orbit coupling. Its distance from this cell's last filled level is our DFT code's, with r²SCAN's for PBEsol. A measurement from the Fermi level is higher by that level's height over the edge. Against measurements, this study's HSE06 values (r²SCAN's at metals) were off on average by 0.32 eV (28.4%) in 55 shifts of atoms at interfaces or defects (with the right sign in 50 of the 51 of 0.3 eV or more), 0.33 eV (12.1%) in 16 shifts between layers (with the right sign in 16 of the 16 of 0.3 eV or more) and 0.42 eV (42% of a typical shift of 1 eV) in 38 lines counted from another element's or from a metal's Fermi level. Our marks are 25% with nine right signs in ten for each of the first two groups, and 0.5 eV for the third. By those, the first misses. Without GeO₂'s values, whose miss led us to change Ge's PAW file, the first group was 0.29 eV (26.6%) off, and the first misses. 49 more measured values have no calculated one. A measured peak's assignment to a bonding is itself often inferred, and some were measured on another shell, as Ga's and Ge's 3d. Of the shifts in the first two groups, Si's 36 were 0.20 eV (10.8%) off. As a test of the frozen core, HSE06's shifts between gas molecules were set against all-electron ΔSCF in PySCF: Si 2p was, on average over 5 shifts, 0.26 eV (12%) too large. Each value is a layer's mean, in one small model, and atoms of one bonding differ by a few tenths of an eV in a glass. The core is frozen but for the hole."}], "members": [{"member": "25% (amorphous SiO₂, in a stack of SiO₂ on relaxed Si₀.₇₅Ge₀.₂₅(001))", "note": "The alloy's order has two planes of pure Si and two of half Ge in turn, which a trend with depth will follow.", "HSE06": 103.62, "r²SCAN": 103.84, "PBEsol": 103.76}, {"member": "50% (amorphous SiO₂, in a stack of SiO₂ on relaxed Si₀.₅Ge₀.₅(001))", "note": "In our DFT code's HSE06 its barrier for electrons from Si₀.₅Ge₀.₅ into amorphous SiO₂, as a mean over its interfaces, is 0.82 eV (27%) under one laboratory's measurement.", "HSE06": 103.76, "r²SCAN": 103.97, "PBEsol": 103.89}, {"member": "75% (amorphous SiO₂, in a stack of SiO₂ on relaxed Si₀.₂₅Ge₀.₇₅(001))", "note": "The alloy's order has two planes of pure Ge and two of half Ge in turn, which a trend with depth will follow. In our DFT code's HSE06 its barrier for electrons from Si₀.₂₅Ge₀.₇₅ into amorphous SiO₂, as a mean over its interfaces, is 0.81 eV (26%) under one laboratory's measurement.", "HSE06": 103.9, "r²SCAN": 104.09, "PBEsol": 104.0}], "agreement": {"margin": 0.1, "all methods": {"on_each_member's_sign": {"agree": 3, "disagree": 0}, "on_each_pair's_order": {"agree": 3, "disagree": 0}}, "r²SCAN against HSE06": {"on_each_member's_sign": {"agree": 3, "disagree": 0}, "on_each_pair's_order": {"agree": 3, "disagree": 0}, "mean_difference": 0.207, "mean_absolute_difference_as_percent_of_the_mean_size": 0.2, "mean_absolute_difference_in_changes_between_members_as_percent_of_their_mean_size": 10.7}, "PBEsol against HSE06": {"on_each_member's_sign": {"agree": 3, "disagree": 0}, "on_each_pair's_order": {"agree": 3, "disagree": 0}, "mean_difference": 0.123, "mean_absolute_difference_as_percent_of_the_mean_size": 0.1, "mean_absolute_difference_in_changes_between_members_as_percent_of_their_mean_size": 14.3}}}]}